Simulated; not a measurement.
{"formula": "TbMnO3", "space_group": "Pnma", "property": "the phonon spectrum, its stability, and the vibrational entropy and zero-point energy", "method": {"name": "harmonic phonons, starting from the crystal as relaxed in r²SCAN+U (U = 1.7 eV on Mn)", "program": "dft", "settings": {"functional": "r2SCAN+U"}, "run_in": "r²SCAN+U", "as_run": ["The LO–TO splitting is from Born charges and ε∞ found by perturbation theory with PBEsol+U, on the crystal as relaxed in that, with a U of 3.9 eV on Mn."], "by_quantity": ["standard entropy: r²SCAN+U, harmonic, at 298 K", "heat capacity: r²SCAN+U, harmonic, at constant volume, at 298 K", "highest phonon at Γ without LO–TO splitting: r²SCAN+U, harmonic"], "in_general": "Force constants come from frozen waves, after relaxing the crystal again if the functional is another, and the LO–TO splitting from Born charges. Anharmonicity is left out, so a structure that heat keeps stable can have imaginary modes. Soft modes depend strongly on the cell, and therefore on the functional. Nine in ten simple crystals' entropies lie within 6% of measured ones (76 tests; CRC Handbook; Robie and Hemingway, 1995). The DFT code gives the forces and Born charges. Our own scripts find the force constants and frequencies at the calculated wavevectors. phonopy interpolates between them, and the scripts sum over its modes.", "caveats": ["Our PAW files hold the 4f electrons of Tb in the core, as those of a trivalent ion, so its 4f moments and levels are left out unless a method treats that shell by name."]}, "notes": ["Dispersion: every mode's frequency in cm⁻¹ along three lines from Γ, in the reciprocal axes of the conventional cell, up to the wave that doubles the primitive cell. A point with * is interpolated. At ζ = 0 the modes have the field of a long wave along that line."], "structure": {"cell": {"a": 5.845, "b": 7.403, "c": 5.287}, "sites": [["Tb", "4c", 0.0832, 0.25, 0.4818], ["Mn", "4a", 0, 0, 0], ["O", "4c", 0.4632, 0.25, 0.6119], ["O", "8d", 0.1741, 0.5534, 0.7029]], "relaxed_in": "r²SCAN+U (U = 1.7 eV on Mn)", "starting_structure": "a measured one from the Crystallography Open Database"}, "values": {"has_no_imaginary_phonon_by_r²SCAN+U": true, "lowest_optical_phonon_at_Γ_(negative_if_imaginary)_by_r²SCAN+U_in_cm⁻¹": 85, "highest_phonon_at_Γ_without_the_LO_shift_by_r²SCAN+U_in_cm⁻¹": 625, "lowest_phonon_among_the_waves_that_double_the_cell_(negative_if_imaginary)_by_r²SCAN+U_in_cm⁻¹": 71, "most_imaginary_phonon_(negative_or_0_if_there_is_none)_by_r²SCAN+U_in_cm⁻¹": 0, "top_of_the_phonon_spectrum_by_r²SCAN+U_in_cm⁻¹": 668, "mean_phonon_frequency_by_r²SCAN+U_in_cm⁻¹": 335, "ratio_of_the_lowest_phonon_gap's_upper_edge_to_its_lower_(1_if_there_is_no_gap)_by_r²SCAN+U": 1, "zero-point_energy_by_r²SCAN+U_in_meV_per_atom": 62.3, "vibrational_entropy_at_298_K_by_r²SCAN+U_in_J/(K·mol_of_atoms)": 19.9, "harmonic_heat_capacity_at_298_K_by_r²SCAN+U_in_J/(K·mol_of_atoms)": 19.7}, "notes_on_the_results": {"notes": ["Harmonic phonons with r²SCAN+U, by frozen waves at 8 distinct wavevectors, interpolated by phonopy from a superlattice that is at least 10 Å across. The LO–TO splitting is from Born charges and ε∞ found by perturbation theory with PBEsol+U, on the crystal as relaxed in that, with a U of 3.9 eV on Mn.", "Stability: no mode is imaginary at the wavevectors that were calculated, and the interpolation finds none between them, though it can miss a weak instability to a uniform strain.", "At Γ the optical modes are at 85, 99, 114 (×2), 120, 135, 140, 156, 166, 166, 169, 182, 182, 201, 204, 228, 258, 264, 273, 281, 285, 286, 310, 318, 321, 323, 326, 329, 330, 337, 338, 341, 360, 361, 372, 382, 391, 407, 448, 463, 465, 469, 482, 502, 507, 521, 525, 528, 534, 538, 567, 571, 572, 580, 582, 595 and 625 cm⁻¹. That is without the field of a longitudinal wave, with which the highest is 668 cm⁻¹. No mode elsewhere is higher.", "On the zone's boundary, where a wave doubles the cell, the lowest mode at each point is 71 cm⁻¹ at q = (0, 1/2, 0), 74 cm⁻¹ at q = (1/2, 0, 1/2), 75 cm⁻¹ at q = (1/2, 0, 0), 77 cm⁻¹ at q = (1/2, 1/2, 0), 82 cm⁻¹ at q = (0, 0, 1/2), 84 cm⁻¹ at q = (1/2, 1/2, 1/2) and 88 cm⁻¹ at q = (0, 1/2, 1/2). The softest has 72% of its kinetic energy on Tb, 15% on Mn and 13% on O, and moves the atoms mostly along c. Tb moves furthest. Here q is in the reciprocal axes of the conventional cell.", "The spectrum has no gap wider than 6 cm⁻¹.", "The mean frequency is 335 cm⁻¹. By element it is 134 for Tb, 291 for Mn and 417 for O. At 298 K the root-mean-square displacement along one axis, averaged over all directions, is 0.066 Å for Tb, 0.063 Å for Mn and 0.075 Å for O.", "The zero-point energy is 62.3 meV per atom, and the vibrational free energy, with it, is 35 meV per atom at 298 K, −54 at 600 K and −227 at 1000 K. At 298 K the entropy is 19.9 and the heat capacity at constant volume 19.7 J/(K·mol of atoms), which is 79% of 3R. These leave out anharmonicity, thermal expansion and the spins' part.", "Along (ζ, 0, 0), ζ = 0: 0 (×3), 85, 99, 114 (×2), 120, 135, 140, 156, 166, 166, 169, 182, 182, 201, 207, 228, 264, 273, 281, 284, 286, 294, 310, 318, 321, 323, 326, 329, 333, 337, 338, 342, 361, 372, 382, 391, 407, 444, 448, 463, 465, 469, 482, 502, 507, 525, 528, 534, 538, 545, 567, 572, 580, 582, 595, 609, 625; ζ = 1/4*: 44, 50, 74, 87, 93, 115, 115, 124, 127, 133, 138, 155, 166, 166, 195, 201, 202, 209, 223, 256, 261, 265, 286, 293, 296, 299, 313, 317, 322, 329, 336, 337, 339, 345, 350, 360, 375, 394, 400, 412, 442, 444, 456, 470, 472, 487, 494, 517, 517, 525, 529, 536, 546, 568, 572, 578, 588, 607, 608, 625; ζ = 1/2: 75 (×2), 84 (×2), 114 (×2), 116 (×2), 126 (×2), 135 (×2), 164 (×2), 201 (×2), 219 (×2), 233 (×2), 245 (×2), 283 (×2), 309 (×2), 311 (×2), 320 (×2), 341 (×2), 345 (×2), 358 (×2), 393 (×2), 414 (×2), 443 (×2), 461 (×2), 477 (×2), 502 (×2), 510 (×2), 544 (×2), 554 (×2), 575 (×2), 602 (×2), 621 (×2).", "Along (0, ζ, 0), ζ = 0: 0 (×3), 85, 99, 114 (×2), 120, 135, 140, 156, 166, 169, 178, 182, 199, 201, 204, 228, 258, 264, 273, 281, 285, 286, 310, 318, 321, 323, 326, 329, 330, 338, 338, 342, 360, 361, 382, 391, 407, 448, 457, 463, 465, 469, 482, 502, 507, 521, 525, 528, 534, 538, 567, 571, 572, 582, 595, 625, 668; ζ = 1/4*: 38, 40, 67, 88, 100, 104, 109, 123, 130, 132, 148, 156, 178, 182, 182, 202, 205, 211, 226, 253, 266, 269, 272, 288, 291, 294, 311, 319, 323, 324, 327, 337, 338, 346, 350, 361, 376, 378, 399, 405, 449, 459, 462, 463, 470, 486, 502, 506, 513, 514, 528, 539, 539, 558, 562, 564, 596, 599, 640, 667; ζ = 1/2: 71 (×2), 77 (×2), 104 (×2), 116 (×2), 127 (×2), 140 (×2), 181 (×2), 192 (×2), 218 (×2), 235 (×2), 265 (×2), 271 (×2), 296 (×2), 318 (×2), 322 (×2), 329 (×2), 340 (×2), 368 (×2), 370 (×2), 420 (×2), 442 (×2), 463 (×2), 484 (×2), 499 (×2), 504 (×2), 535 (×2), 550 (×2), 557 (×2), 603 (×2), 660 (×2).", "Along (0, 0, ζ), ζ = 0: 0 (×3), 85, 99, 114 (×2), 120, 135, 140, 156, 166, 166, 169, 182, 198, 201, 204, 258, 264, 268, 273, 281, 285, 286, 312, 318, 321, 323, 326, 330, 337, 338, 342, 342, 360, 361, 372, 382, 391, 422, 448, 463, 465, 482, 502, 507, 514, 521, 528, 529, 534, 538, 571, 572, 580, 582, 595, 625, 650; ζ = 1/4*: 47, 50, 88, 91, 98, 106, 112, 115, 128, 132, 134, 160, 167, 179, 191, 198, 211, 215, 247, 253, 254, 267, 270, 277, 280, 310, 311, 312, 314, 314, 320, 328, 353, 356, 366, 370, 372, 374, 386, 395, 431, 438, 447, 471, 473, 481, 496, 515, 530, 531, 535, 535, 542, 563, 571, 577, 607, 607, 631, 647; ζ = 1/2: 82 (×2), 89 (×2), 92 (×2), 115 (×2), 123 (×2), 148 (×2), 174 (×2), 209 (×2), 212 (×2), 244 (×2), 246 (×2), 256 (×2), 291 (×2), 308 (×2), 313 (×2), 321 (×2), 362 (×2), 372 (×2), 381 (×2), 412 (×2), 436 (×2), 438 (×2), 460 (×2), 513 (×2), 517 (×2), 545 (×2), 558 (×2), 574 (×2), 626 (×2), 634 (×2)."]}, "run_times": {"this_calculation": ["r²SCAN+U single point, 81 runs (spin-polarised): from 26 s (20 atoms, 256 k-points) to 17 min (40 atoms, 128 k-points) on 16 vCPUs, summing to 8.5 h.", "PBEsol+U single point, 5 runs (20 atoms, spin-polarised): from 11 s (24 k-points, light settings) to 52 s (54 k-points) on 4 vCPUs, summing to 2.6 min.", "PBEsol+U single point (20 atoms, 192 k-points, spin-polarised): 50 s on 16 vCPUs (Intel Xeon).", "PBEsol+U search for the lowest filling of the orbitals, 2 runs (20 atoms, 18 k-points, spin-polarised, light settings): 9 to 14 s each on 4 vCPUs (AMD EPYC).", "PBEsol+U relaxation (20 atoms, 90 k-points, spin-polarised, 5 steps): 29 s on 16 vCPUs (AMD EPYC).", "PBEsol+U single point with band energies, 3 runs (20 atoms, 160 k-points, spin-polarised): from 11 s (bands at 15 k-points) to 40 s (bands at 127 k-points) on 16 vCPUs, summing to 79 s.", "PBEsol+U DFPT permittivity and Born charges with their ground state (20 atoms, 160 k-points, 640-point k-mesh for the field's response in a reduced basis, spin-polarised): 9.4 min on 16 vCPUs (Intel Xeon).", "phonopy, phonon spectrum and thermal properties from given force constants (20 atoms): 4 s on 4 vCPUs (AMD EPYC).", "phonopy, phonon dispersion from given force constants (20 atoms): 1 s on 4 vCPUs (AMD EPYC).", "Together these used 139 vCPU-hours."]}}